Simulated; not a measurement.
{"formula": "Mg9In4", "space_group": "I4/m", "property": "optical response and colour of a metal", "method": {"name": "r²SCAN", "program": "dft", "known_error": "In our tests on 21 metals, its reflectance near 633 nm missed the measured one by 4 percentage points in the median, but by 19 to 28 in copper, TiN and AuAl₂, and in an earlier test by 38 in VN."}, "notes": ["The spectrum is that of independent particles, without local fields or spin–orbit coupling. The free electrons' damping isn't calculated, but taken as 0.1 eV. The transitions between bands are smeared by 0.1 eV, and their lifetimes, which would smooth peaks and dips, are left out.", "A reflectance is a flat surface's at normal incidence, and the colour is that of its mirror reflection in daylight. They and ε are means over polarisations. The film is free-standing and has that mean ε, and the sunlight is AM1.5G. The sphere is far smaller than the wavelength, and a value for a range is a mean over photon energy.", "The lowest plasmon is taken as the first energy at which ε₁ rises through zero with an ε₂ under 2, or under 5 if that zero is sharp. The strongest peak of energy loss can lie far higher. Over 8 eV ε₁ often grazes zero, so the plasmon can be many eV wide, and another zero could have counted. Its energy hasn't been tested against measurement."], "structure": {"cell": {"a": 11.391, "c": 4.501}, "sites": [["Mg", "2a", 0, 0, 0], ["Mg", "8h", 0.0829, 0.3853, 0], ["Mg", "8h", 0.3098, 0.5509, 0], ["In", "8h", 0.1429, 0.7682, 0]], "relaxed_in": "r²SCAN", "starting_structure": "a guess, made by putting other elements into another crystal's structure, and relaxing or resizing it with learned potentials"}, "values": {"unscreened_plasma_energy_of_free_electrons_eV": 6.69, "least_unscreened_plasma_energy_over_polarisations_eV": 6.53, "polarisation_of_plasmon_and_onset": "none, as they are those of the mean ε", "lowest_plasmon_eV": 11.38, "interband_onset_eV": null, "reflectance_percent": {"450 nm": 86, "550 nm": 87, "633 nm": 86, "650 nm": 86}, "permittivity_at_633_nm": {"ε1": -34, "ε2": 18}, "interband_ε2": {"0.5 eV": 144, "0.75 eV": 86, "1 eV": 62, "1.25 eV": 51, "1.5 eV": 37, "2 eV": 16, "3 eV": 5.2, "5 eV": 1.0}, "plasmonic_quality_−ε1/ε2_at_633_nm": 1.9, "colour_CIELAB": {"L*": 94, "a*": -1, "b*": 1, "C*": 1}, "sunlight_absorbed_by_an_opaque_piece_percent": 14, "daylight_through_a_10_nm_film_percent": 17, "width_of_hyperbolic_range_eV": 0.0, "absorption_of_a_small_sphere_in_water_um2_per_um3": {"400 to 700 nm": 5.9, "700 to 1350 nm": 1.5}, "mean_interband_ε2_from_800_to_2500_nm": 70}, "ground_state": {"method": "r²SCAN", "program": "dft", "energy_above_hull_meV_per_atom": 21, "magnetic_order": "none"}, "notes_on_the_results": {"notes": ["The free electrons' plasma energy is 6.69 eV (6.5 across c and 7.0 along c). With the transitions between bands, the lowest plasmon lies at 11.38 eV, where the mean ε₁ rises through zero and ε₂, with the free electrons' part, is 0.08.", "The mean ε₂ of the transitions between bands is already over 1 at 0.3 eV, the lowest energy that is looked at, so no onset is given. A clear window, in which it stays under 1 just above the plasmon, is looked for only where the plasmon lies under 5 eV.", "The absorption of a small sphere of it in water has no strong, clear peak between 0.5 and 5 eV, but rises to 155 μm² per μm³ by 5 eV. The sphere's plasmon needs ε₁ near −3.5 and a small ε₂."]}, "run_times": {"this_property": ["r²SCAN single point with independent-particle optics (13 atoms, 192 k-points, 157 bands, k·p interpolation between the k-points): 2.0 min on 4 vCPUs (AMD EPYC)."]}}